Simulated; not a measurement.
{"formula": "MgFeAlO4", "space_group": "Imma", "property": "magnetic ground state among collinear orders", "method": {"name": "r²SCAN+U (U = 2.5 eV on Fe)", "program": "dft", "known_error": "On oxides and halides with a U in our tests, it told rightly whether a magnet has a net moment or is an antiferromagnet in 158 of 184, missed measured ordered moments by 0.3 μB on average, and gave an order to 10 of 11 that really have none. Its competing phases and elements may have used any of our builds. Put on one zero, their energies agreed within 0.13 meV per atom in nine of ten, but about one magnetic run in fifty ended in another state."}, "notes": ["The moments are spins alone, and a site's is that within a sphere whose radius is about 0.4 of its atom's shortest bond.", "A label such as O1 counts that element's sites, in the structure's order.", "In our tests on oxides, the gap in r²SCAN with a U missed measured ones by 0.5 eV on average, and was about as often too wide as too narrow."], "caution": "Some of these results are doubtful; see the notes after them.", "values": {"magnetic_order": "antiferromagnetic", "kind_of_order_is_decided_in_this_method": true, "net_moment_μB_per_formula_unit": 0.0, "site_moments_μB": {"Fe": [3.81, -3.81], "O1": [0.11, -0.11], "O2": [0.16, -0.16]}, "list_of_orders": [{"order": "the ground state's order (spins opposed in all of the Fe–Fe pairs at 3.50 Å and none at 3.62 Å)", "energy_meV_per_magnetic_atom": -18.8}, {"order": "spins opposed in none of the Fe–Fe pairs at 3.50 Å and all at 3.62 Å", "energy_meV_per_magnetic_atom": -17.6}, {"order": "spins opposed in half of the Fe–Fe pairs at 3.50 Å and half at 3.62 Å", "energy_meV_per_magnetic_atom": -17.4}, {"order": "spins opposed in half of the Fe–Fe pairs at 3.50 Å and all at 3.62 Å", "energy_meV_per_magnetic_atom": -15.5}, {"order": "parallel spins", "energy_meV_per_magnetic_atom": 0}]}, "measured": ["Measured on MgAlFeO4 (spinel, Fd-3m): saturation moment per atom 0.043 μB."], "structure": {"cell": {"a": 5.781, "b": 5.815, "c": 8.246}, "sites": [["Mg", "4a", 0, 0, 0], ["Fe", "4e", 0, 0.25, 0.618], ["Al", "4c", 0.25, 0.25, 0.25], ["O", "8h", 0, 0.0257, 0.2488], ["O", "8i", 0.2423, 0.25, 0.0203]], "relaxed_in": "r²SCAN+U (U = 2.5 eV on Fe)", "starting_structure": "a calculated one from the Alexandria database"}, "ground_state": {"method": "r²SCAN+U", "program": "dft", "energy_above_hull_meV_per_atom": 31}, "notes_on_the_results": {"notes": ["By their coarse meshes of k-points, the list's energies can be several meV off.", "Spins are opposed in all of the Fe–Fe pairs at 3.50 Å and in none at 3.62 Å. The spins form alternating (010) layers, 2.9 Å apart.", "This is the lowest state found from ten collinear starts. The list's distances and energies, per Fe, are from rougher runs with fewer k-points, on the structure relaxed from parallel spins. With the full k-points, and relaxed only where that promised a gain, this state lies 18.8 meV per Fe below parallel spins. Relaxing this order promised next to no gain, so its structure is the one to which the parallel start relaxed. The list leaves out further states, from −15.4 up."]}}